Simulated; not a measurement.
{"formula": "SrLa2B18", "space_group": "P4/mmm", "property": "electric field gradients and quadrupole couplings", "method": {"name": "r²SCAN", "program": "dft", "known_error": "In our tests on 74 crystals, 83 quadrupole couplings of various elements lay typically 10% from the measured ones, and within 25% four times in five, though small ones can be far off."}, "notes": ["The gradients are for atoms at rest. Vzz is the tensor's principal value of largest size. A coupling is the size of eQVzz/h, for the isotope's tabulated quadrupole moment Q (Stone, IAEA, INDC(NDS)-0833, 2021). A site's number counts its element's sites in the structure's order."], "caution": "Some of these results are doubtful; see the notes after them.", "structure": {"cell": {"a": 4.161, "c": 12.492}, "sites": [["Sr", "1a", 0, 0, 0], ["La", "2g", 0, 0, 0.3351], ["B", "2h", 0.5, 0.5, 0.0676], ["B", "2h", 0.5, 0.5, 0.2668], ["B", "2h", 0.5, 0.5, 0.4002], ["B", "4o", 0.2003, 0.5, 0.5], ["B", "8t", 0.2014, 0.5, 0.1674]], "relaxed_in": "r²SCAN", "starting_structure": "a guess, made by putting other elements into another crystal's structure, and relaxing or resizing it with learned potentials"}, "values": {"sites": {"Sr": {"Vzz_1e21_V_per_m2": null}, "La": {"Vzz_1e21_V_per_m2": -0.07, "asymmetry": 0.0, "isotope": "139La", "quadrupole_coupling_size_MHz": 0.342, "highest_NQR_line_MHz": 0.073}, "B1": {"Vzz_1e21_V_per_m2": -1.08, "asymmetry": 0.0, "Vzz_axis": "along c (towards a neighbouring B)", "isotope": "11B", "quadrupole_coupling_size_MHz": 1.06, "highest_NQR_line_MHz": 0.531}, "B2": {"Vzz_1e21_V_per_m2": -1.0, "asymmetry": 0.0, "Vzz_axis": "along c (towards a neighbouring B)", "isotope": "11B", "quadrupole_coupling_size_MHz": 0.98, "highest_NQR_line_MHz": 0.49}, "B3": {"Vzz_1e21_V_per_m2": -1.03, "asymmetry": 0.0, "Vzz_axis": "along c (towards a neighbouring B)", "isotope": "11B", "quadrupole_coupling_size_MHz": 1.01, "highest_NQR_line_MHz": 0.507}, "B4": {"Vzz_1e21_V_per_m2": -0.98, "asymmetry": 0.02, "Vzz_axis": "at right angles to c (towards a neighbouring B)", "isotope": "11B", "quadrupole_coupling_size_MHz": 0.958, "highest_NQR_line_MHz": 0.479}, "B5": {"Vzz_1e21_V_per_m2": -1.08, "asymmetry": 0.02, "Vzz_axis": "at right angles to c (towards a neighbouring B)", "isotope": "11B", "quadrupole_coupling_size_MHz": 1.06, "highest_NQR_line_MHz": 0.528}}}, "ground_state": {"method": "r²SCAN", "program": "dft", "energy_above_hull_meV_per_atom": 0, "magnetic_order": "none"}, "notes_on_the_results": {"notes": ["In 10²¹ V/m², Vzz comes out as +0.14 (asymmetry 0.00) at Sr. That isn't given as a value, since it changes much with the k-points.", "By Löwdin's projections, B1's p orbital along the axis of Vzz holds 0.91 electrons, and the two across it 0.77 each on average; B3's p orbital along the axis of Vzz holds 0.91 electrons, and the two across it 0.79 each on average; B5's p orbital along the axis of Vzz holds 0.92 electrons, and the two across it 0.78 each on average. These counts move charge from anions to cations, so they compare only between sites with like neighbours, and to about 0.03 electron. In our tests an imbalance of under 0.2 electron followed the gradient poorly.", "At La, a coarser mesh of k-points may change the gradient by up to a quarter, or by 0.04 × 10²¹ V/m² where it is small."]}, "run_times": {"this_property": ["r²SCAN single point with electric field gradients, 2 runs (21 atoms): 7 s (392 k-points) and 9 s (864 k-points) on 16 vCPUs (AMD EPYC).", "r²SCAN single point (21 atoms, 392 k-points): 10 s on 16 vCPUs (AMD EPYC).", "Together these used 6.9 vCPU-minutes."]}}